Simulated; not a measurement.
{"formula": "Ag2Cr3TaS8", "space_group": "P1", "property": "orbital make-up of the electronic states", "method": {"name": "r²SCAN, with Löwdin's projections of the states", "program": "our DFT code", "known_error": "In our tests on 61 crystals, our DFT code and VASP agreed within 0.05 eV on a centre and 1 point on a share nine times in ten, but another choice of orbitals often changes a share by 10 to 60% of itself, and typically moves a centre by 0.1 eV, or by 0.3 for an early metal's d and 0.7 for a metal's p."}, "notes": ["Our DFT code projects the states on free atoms' orbitals, made orthogonal by Löwdin's method, and our own script averages over energy, so counts and shares are approximate.", "A shell's centre is the mean energy of the middle 80% of its filled states, over all its element's atoms, and its marks are the means around their 10% and 90% points. Its count includes its share of the bonds, so a formally empty shell has one too.", "The shares of the highest filled and the lowest empty state are means over any states that are degenerate with them. Those within 0.3 eV can differ, since a flatter band nearby can outweigh that state.", "The rest of the states lies in shells that aren't named, such as most elements' outer s, or in no orbital, as between the atoms. Most metals' empty p shells aren't projected on, so their neighbours' counts and shares take in part of that weight.", "These states are calculated without spin–orbit coupling, which would split Ta 5d.", "The remaining notes are on the crystal's structure and ground state.", "r²SCAN can choose the wrong magnetic order, or give one to a crystal that really has none."], "caution": "The crystal's structure or ground state is in some doubt; see the notes after the results.", "values": {"filled_shells": {"Ag 4d": {"electrons_per_atom": 9.8, "centre_eV": -3.42, "lower_mark_eV": -4.8, "upper_mark_eV": -2.0}, "Cr 3d": {"electrons_per_atom": 4.7, "centre_eV": -2.22, "lower_mark_eV": -5.5, "upper_mark_eV": -0.7}, "Ta 5d": {"electrons_per_atom": 3.5, "centre_eV": null, "lower_mark_eV": null, "upper_mark_eV": -1.6}, "S 3p": {"electrons_per_atom": 4.6, "centre_eV": -3.06, "lower_mark_eV": -5.2, "upper_mark_eV": -0.9}}, "shares_within_0.3_eV_of_the_valence_band_top_percent": {"S 3p": 67, "Cr 3d": 24, "Ta 5d": 3, "Ag 4d": 3, "the rest": 3}, "shares_within_0.3_eV_of_the_conduction_band_bottom_percent": {"Ta 5d": 45, "Cr 3d": 28, "S 3p": 18, "Ag 4d": 1, "the rest": 9}, "shares_of_the_highest_filled_state_percent": {"S 3p": 87, "Cr 3d": 4, "Ta 5d": 4, "Ag 4d": 3, "the rest": 2}, "shares_of_the_lowest_empty_state_percent": {"Ta 5d": 47, "Cr 3d": 27, "S 3p": 15, "Ag 4d": 1, "the rest": 10}}, "structure": {"cell": {"a": 6.041, "b": 6.917, "c": 14.213, "alpha": 81.85, "beta": 86.33, "gamma": 89.64}, "sites": [["Ag", "1a", 0, 0, 0], ["Ag", "1a", 0.0706, 0.5586, 0.9934], ["Ag", "1a", 0.261, 0.8798, 0.479], ["Ag", "1a", 0.7626, 0.6725, 0.4789], ["Cr", "1a", 0.3855, 0.6013, 0.7364], ["Cr", "1a", 0.4749, 0.7097, 0.2203], ["Cr", "1a", 0.8823, 0.861, 0.7361], ["Cr", "1a", 0.8913, 0.3488, 0.7357], ["Cr", "1a", 0.9662, -0.0295, 0.2211], ["Cr", "1a", 0.9756, 0.4557, 0.2231], ["Ta", "1a", 0.4293, 0.1238, 0.7385], ["Ta", "1a", 0.5033, 0.2367, 0.2201], ["S", "1a", 0.0361, 0.5784, 0.8257], ["S", "1a", 0.0472, 0.0767, 0.8298], ["S", "1a", 0.152, 0.7376, 0.1306], ["S", "1a", 0.1601, 0.2438, 0.1226], ["S", "1a", 0.233, 0.8788, 0.6454], ["S", "1a", 0.2328, 0.3808, 0.64], ["S", "1a", 0.2889, 0.4353, 0.3187], ["S", "1a", 0.2916, 0.9348, 0.3105], ["S", "1a", 0.5386, 0.8237, 0.8334], ["S", "1a", 0.5504, 0.331, 0.8404], ["S", "1a", 0.6501, -0.0109, 0.1232], ["S", "1a", 0.6646, 0.4994, 0.117], ["S", "1a", 0.734, 0.6318, 0.6464], ["S", "1a", 0.7434, 0.1374, 0.6313], ["S", "1a", 0.7926, 0.6893, 0.3114], ["S", "1a", 0.7933, 0.1841, 0.3251]], "relaxed_in": "r²SCAN", "starting_structure": "a calculated one from the Alexandria database"}, "ground_state": {"method": "r²SCAN", "program": "our DFT code", "energy_above_hull_meV_per_atom": 8, "magnetic_order": "antiferromagnetic"}, "notes_on_the_results": {"notes": ["Part of Ta 5d lies far down, among the s bands, which pull its lower mark down to −10.7 eV, and can pull its centre too, which comes out at −4.15 eV, so neither is given as a value.", "Energies are from the valence-band top, and states are counted down to −12 eV, or −17 for Cr 3d, Ta 5d and S 3p. A shell may have gaps between its marks, so its centre is a mean and needn't be a level. Weight in a distant band can pull a mark far out, and the centre too.", "The remaining notes are on the crystal's structure and ground state.", "The crystal's relaxation moved far from the starting structure.", "The crystal lies 8 meV per atom above another structure of this formula, one from the Materials Project in space group Pmna.", "Without a U, the gap in r²SCAN of a compound with moments on an open d shell can be several times too narrow."]}, "run_times": {"this_property": ["Our DFT code, r²SCAN single point with density of states (56 atoms, 36 k-points, 144-point k-mesh for the density of states, spin-polarised): 51 min on 16 vCPUs (Intel Xeon)."]}}